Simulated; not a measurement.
{"formula": "Y2VPt3Si4", "space_group": "P-4m2", "property": "altermagnetism and spin splitting", "method": {"name": "r²SCAN", "program": "dft", "known_error": "Its classing of a given order agreed with a second analysis for all 137 antiferromagnets in our tests, so it is as sure as the calculated order and structure."}, "notes": ["In the calculated order, spins are opposed in all of the V–V pairs at 4.12 Å and in none at 5.83 Å. The real crystal's pattern can be another.", "The values leave out spin–orbit coupling.", "The remaining notes are on the crystal's structure and ground state.", "r²SCAN can give a metal moments that are too large, or that the real one lacks, and can choose the wrong order."], "values": {"is_altermagnet": false, "largest_spin_moment_within_a_sphere_μB": 1.85}, "structure": {"cell": {"a": 4.123, "c": 10.14}, "sites": [["Y", "2g", 0, 0.5, 0.2534], ["V", "1a", 0, 0, 0], ["Pt", "1b", 0.5, 0.5, 0], ["Pt", "2g", 0, 0.5, 0.6241], ["Si", "1c", 0.5, 0.5, 0.5], ["Si", "1d", 0, 0, 0.5], ["Si", "2g", 0, 0.5, 0.8626]], "relaxed_in": "r²SCAN", "starting_structure": "a calculated one from the Alexandria database"}, "ground_state": {"method": "r²SCAN", "program": "dft", "energy_above_hull_meV_per_atom": 19, "magnetic_order": "antiferromagnetic"}, "notes_on_the_results": {"notes": ["It isn't an altermagnet, since a translation takes one spin's atoms to the other's, which makes the two spins' bands the same at every k-point. None of the orders that were searched is one."]}}